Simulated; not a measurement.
{"material": "amorphous SiO₂/largely crystalline HfO₂ with an oxide layer of 75% Ca and 25% Na", "family": "dipole layers between amorphous silica and largely crystalline hafnia", "design": {"dopant": "Ca", "codopant": "Na", "share": 25}, "added_cations_1e14_per_cm2": {"Ca": 5.44, "Na": 1.81}, "method": "Learned potentials made this structure. NEP89 quenched the two films, and PET-MAD relaxed them, and then, with every mass set to 25 u, melted the middle of the stack at 5000 K, held it at 3200 K for 4.5 ps, cooled it to 1400 K in 9 ps and then to 100 K, and relaxed it. r²SCAN at 500 eV (PAW, Γ point, dipole correction) then relaxed it for up to 12 steps, towards 0.12 eV/Å. Atoms tagged 0 stayed where the potentials put them, and those tagged 2 moved as one body. The undoped stacks' and crystalline oxides' values were calculated beforehand in the DFT code, with the same PAW files. A threshold shift is the vacuum step of a blank, which is the same stack with a layer of HfO₂, less this stack's.", "check_against_measurements": "This method missed its check: for six elements, differences between mean shifts were 0.32 V off, where 0.25 was allowed and predicting no change gives 0.44. That supports a large change's direction, and not its size. The other quantities are unchecked. No measured shift was compared for Ca. No measured shift was compared for Na.", "limits": "There is no silicon channel, gate metal or fixed charge, and the layer was put at the interface by hand. The potentials have no explicit long-range electrostatics. PET-MAD's energies favour large dipoles more than r²SCAN's do, so it probably exaggerates differences between layers. The slab's free faces can set its gap. The melt's height is fixed by an assumed volume for each oxide, which the added thickness mostly repeats.", "note": "This is one small glass. Its step scatters from glass to glass by 0.6 to 1.2 V, depending on the layer, so only the mean of many is a prediction. A state's shares are as the DFT code divides it among the atoms, and another division would give other shares.", "zero_of_the_shifts": "The blank only adds HfO₂ to HfO₂, which should shift nothing, yet its vacuum step lies 0.26 ± 0.05 V from that of the stack with no layer, for an unknown cause. So the zero of these shifts is unsure by about that much, and those from the blank were mostly more negative than the measured ones.", "threshold_shift_of_all_cells_V": {"mean": -1.138, "standard_error": 0.086, "cells": 128, "mean_from_the_stack_with_no_layer": -0.874}, "r2SCAN": {"vacuum_step_hafnia_less_silica_eV": 0.777, "slab_gap_eV": 3.354, "highest_filled_state_shares": {"O": 0.93, "Si": 0.0, "Hf": 0.03, "Na": 0.0, "Ca": 0.04}, "lowest_empty_state_shares": {"O": 0.66, "Si": 0.21, "Hf": 0.0, "Na": 0.01, "Ca": 0.1}, "threshold_shift_V": -2.173, "largest_force_left_eV_per_angstrom": 0.088, "dopants": {"Ca": {"effective_coordination_number": 4.01, "oxygen_bond_angstrom": 2.315, "share_of_its_oxygens_on_Si": 0.44, "share_of_its_oxygens_on_Hf": 0.61}, "Na": {"effective_coordination_number": 4.29, "oxygen_bond_angstrom": 2.373, "share_of_its_oxygens_on_Si": 0.33, "share_of_its_oxygens_on_Hf": 0.67}}, "Si_O_Si_bridges": 44, "oxygens_on_one_Si": 8, "O_O_bonds": 0}, "structure_from_the_learned_potentials": {"cell_angstrom": [10.5, 10.5, 29.0], "elements": "O O Si O Si O O O O O Si Si O O O O O O O Si O O Si O O O O O Si O O O O Si O Si O Si O O Si O O O Si O O O Si O Si Si Si Si Si O O O O O O O O O Si Si Si Si O Si O Si O O O Hf O O O O O O O Hf Hf O O O O O Hf Hf O O O O O O Hf Hf O O Hf O Hf O O Hf Hf O Hf Hf O O Hf O Hf O O Hf O O O O O O Hf O Hf O O Hf O O O Hf O Hf Hf O O Hf Hf O Na O Ca Ca O Ca O O O O Ca Na Ca Ca O", "tags": "111011001000011111000100110010101011101010011011010000000011000001111111212212121112222111212211112111111221122112221222212122221122111211222112111111111111111", "positions_angstrom": [[4.729, 5.3, 12.473], [10.086, 4.22, 9.392], [1.243, 0.758, 9.476], [2.556, 7.418, 8.949], [4.553, 2.166, 15.214], [10.288, 10.169, 13.354], [2.048, 0.667, 8.122], [3.734, 3.728, 6.189], [1.368, 9.68, 10.105], [0.396, 8.59, 7.905], [4.088, 7.032, 8.599], [5.14, 9.681, 7.07], [4.251, 5.845, 7.512], [5.908, 1.434, 14.598], [7.621, 9.569, 12.565], [4.905, 2.96, 16.58], [0.278, 7.32, 10.285], [0.068, 7.177, 12.864], [7.866, 5.01, 7.8], [4.957, 4.532, 6.873], [5.914, 10.472, 8.272], [8.088, 0.061, 9.754], [1.022, 4.642, 8.762], [4.654, 8.32, 7.809], [9.007, 2.449, 10.918], [6.326, 8.85, 10.355], [7.579, 8.41, 8.1], [7.849, 2.363, 8.539], [2.347, 3.311, 11.082], [9.134, 9.117, 6.028], [3.961, 3.09, 11.364], [1.551, 3.405, 7.851], [7.458, 4.348, 10.138], [1.189, 8.236, 9.253], [8.324, 7.419, 11.356], [9.796, 6.78, 11.516], [3.104, 7.368, 12.237], [7.139, 3.821, 8.619], [6.378, 3.141, 12.694], [9.204, 5.132, 5.657], [4.839, 3.69, 12.589], [6.347, 9.361, 5.994], [3.873, 10.435, 6.397], [2.108, 4.569, 9.99], [7.039, 8.35, 11.711], [7.524, 7.031, 5.913], [5.82, 7.551, 12.416], [10.245, 1.126, 9.053], [2.306, 0.413, 6.539], [1.847, 1.821, 10.524], [7.704, 5.474, 6.251], [7.001, 9.549, 9.095], [0.225, 5.644, 6.044], [2.143, 3.384, 6.309], [7.676, 8.526, 6.475], [5.615, 3.677, 8.09], [6.231, 4.824, 5.845], [2.024, 1.841, 5.805], [4.685, 6.662, 10.088], [1.591, 3.664, 12.424], [0.423, 7.21, 5.588], [0.58, 5.734, 7.638], [1.295, 9.807, 5.873], [1.266, 4.502, 5.48], [0.193, 8.676, 6.313], [4.507, 6.771, 11.747], [9.006, 4.065, 10.583], [8.771, 1.504, 9.576], [9.505, 5.17, 11.649], [8.675, 10.227, 13.645], [8.318, 1.352, 13.555], [7.106, 2.341, 13.958], [9.177, 6.946, 21.686], [5.691, 5.408, 17.876], [7.427, 9.699, 23.459], [5.68, 8.41, 23.079], [3.856, 0.402, 19.779], [2.181, 4.426, 21.496], [9.546, 0.117, 17.74], [3.931, 2.016, 23.518], [9.217, 2.796, 17.852], [8.384, 9.478, 15.033], [8.954, 7.862, 18.37], [9.183, 3.167, 23.084], [0.429, 0.582, 21.985], [5.685, 4.418, 21.499], [0.433, 2.016, 23.513], [7.266, 6.704, 15.94], [2.042, 2.852, 17.763], [0.415, 3.069, 19.684], [9.178, 8.411, 23.078], [9.316, 9.554, 19.385], [3.924, 9.7, 23.454], [7.428, 7.258, 23.506], [7.304, 3.114, 19.447], [2.011, 0.28, 17.789], [3.9, 5.552, 19.844], [0.223, 7.733, 16.21], [7.429, 5.827, 21.979], [9.464, 3.661, 16.008], [7.442, 10.436, 19.789], [2.185, 5.607, 17.836], [5.558, 9.678, 19.331], [4.05, 3.015, 19.24], [2.229, 9.461, 19.352], [3.926, 7.26, 23.505], [3.929, 4.456, 23.451], [2.168, 4.219, 19.313], [0.414, 1.676, 18.167], [0.424, 9.702, 23.45], [3.927, 5.829, 21.979], [7.484, 6.595, 17.943], [7.513, 5.654, 19.826], [7.433, 2.014, 23.52], [3.93, 0.582, 21.991], [0.431, 4.457, 23.447], [3.869, 6.862, 18.056], [5.683, 9.669, 21.501], [2.18, 6.949, 21.681], [5.683, 3.164, 23.086], [2.182, 1.696, 21.697], [5.357, 0.231, 17.631], [5.679, 6.943, 21.689], [0.442, 0.389, 19.88], [2.176, 9.672, 21.496], [9.181, 4.421, 21.496], [2.182, 3.168, 23.082], [5.682, 1.693, 21.704], [3.699, 1.535, 17.786], [0.033, 2.018, 15.83], [9.18, 1.697, 21.7], [7.43, 0.579, 21.992], [0.38, 5.582, 19.768], [0.525, 8.357, 19.582], [6.171, 8.126, 18.167], [2.178, 8.412, 23.075], [3.996, 8.347, 19.529], [5.662, 4.169, 19.454], [0.428, 5.831, 21.974], [7.434, 4.455, 23.454], [9.173, 9.672, 21.499], [9.138, 4.15, 19.39], [0.513, 6.976, 18.038], [0.429, 7.261, 23.501], [7.423, 1.408, 17.89], [7.666, 3.438, 15.02], [0.125, 9.968, 15.923], [1.438, 8.906, 12.402], [4.21, 3.377, 14.084], [6.01, 8.754, 15.969], [3.426, 1.136, 15.62], [10.374, 4.943, 14.864], [2.253, 8.093, 17.829], [9.223, 5.292, 17.567], [5.554, 5.202, 15.66], [0.272, 2.088, 13.467], [9.222, 7.003, 14.893], [1.6, 5.498, 13.667], [4.412, 7.08, 16.151]]}, "structure_after_r2SCAN": {"cell_angstrom": [10.5, 10.5, 29.0], "elements": "O O Si O Si O O O O O Si Si O O O O O O O Si O O Si O O O O O Si O O O O Si O Si O Si O O Si O O O Si O O O Si O Si Si Si Si Si O O O O O O O O O Si Si Si Si O Si O Si O O O Hf O O O O O O O Hf Hf O O O O O Hf Hf O O O O O O Hf Hf O O Hf O Hf O O Hf Hf O Hf Hf O O Hf O Hf O O Hf O O O O O O Hf O Hf O O Hf O O O Hf O Hf Hf O O Hf Hf O Na O Ca Ca O Ca O O O O Ca Na Ca Ca O", "tags": "111011001000011111000100110010101011101010011011010000000011000001111111212212121112222111212211112111111221122112221222212122221122111211222112111111111111111", "positions_angstrom": [[4.7, 5.3, 12.384], [10.079, 4.196, 9.356], [1.22, 0.749, 9.472], [2.556, 7.418, 8.949], [4.434, 2.218, 15.142], [10.219, 10.212, 13.301], [2.048, 0.667, 8.122], [3.734, 3.728, 6.189], [1.359, 9.681, 10.097], [0.396, 8.59, 7.905], [4.088, 7.032, 8.599], [5.14, 9.681, 7.07], [4.251, 5.845, 7.512], [5.77, 1.444, 14.527], [7.606, 9.547, 12.495], [4.773, 3.025, 16.495], [0.256, 7.299, 10.23], [0.032, 7.224, 12.822], [7.866, 5.01, 7.8], [4.957, 4.532, 6.873], [5.914, 10.472, 8.272], [8.073, 0.064, 9.759], [1.022, 4.642, 8.762], [4.654, 8.32, 7.809], [9.021, 2.447, 10.904], [6.296, 8.838, 10.322], [7.579, 8.41, 8.1], [7.849, 2.363, 8.539], [2.282, 3.323, 11.082], [9.134, 9.117, 6.028], [3.89, 3.081, 11.304], [1.551, 3.405, 7.851], [7.466, 4.342, 10.129], [1.189, 8.236, 9.253], [8.3, 7.396, 11.274], [9.785, 6.789, 11.478], [3.094, 7.413, 12.171], [7.139, 3.821, 8.619], [6.284, 3.082, 12.565], [9.204, 5.132, 5.657], [4.777, 3.695, 12.511], [6.347, 9.361, 5.994], [3.873, 10.435, 6.397], [2.084, 4.592, 9.99], [7.025, 8.323, 11.667], [7.524, 7.031, 5.913], [5.808, 7.535, 12.375], [10.222, 1.092, 9.016], [2.306, 0.413, 6.539], [1.771, 1.842, 10.508], [7.704, 5.474, 6.251], [7.001, 9.549, 9.095], [0.225, 5.644, 6.044], [2.143, 3.384, 6.309], [7.676, 8.526, 6.475], [5.615, 3.677, 8.09], [6.231, 4.824, 5.845], [2.024, 1.841, 5.805], [4.698, 6.652, 10.059], [1.53, 3.689, 12.417], [0.423, 7.21, 5.588], [0.58, 5.734, 7.638], [1.295, 9.807, 5.873], [1.266, 4.502, 5.48], [0.193, 8.676, 6.313], [4.484, 6.779, 11.712], [9.018, 4.064, 10.57], [8.768, 1.5, 9.577], [9.516, 5.176, 11.616], [8.608, 10.251, 13.594], [8.192, 1.351, 13.464], [6.977, 2.328, 13.872], [8.972, 7.095, 21.564], [5.482, 5.537, 17.748], [7.223, 9.848, 23.338], [5.475, 8.559, 22.958], [3.655, 0.54, 19.636], [1.977, 4.575, 21.375], [9.379, 0.216, 17.62], [3.726, 2.165, 23.397], [9.014, 2.894, 17.759], [8.287, 9.523, 14.976], [8.756, 7.981, 18.236], [8.979, 3.317, 22.962], [0.224, 0.731, 21.864], [5.48, 4.567, 21.378], [0.228, 2.165, 23.391], [7.051, 6.805, 15.813], [1.857, 2.963, 17.659], [0.217, 3.207, 19.572], [8.973, 8.56, 22.957], [9.113, 9.672, 19.269], [3.72, 9.85, 23.332], [7.224, 7.408, 23.385], [7.095, 3.244, 19.327], [1.81, 0.387, 17.66], [3.697, 5.693, 19.714], [0.076, 7.785, 16.08], [7.224, 5.976, 21.858], [9.261, 3.734, 15.913], [7.243, 10.56, 19.648], [1.994, 5.715, 17.709], [5.364, 9.799, 19.212], [3.859, 3.149, 19.121], [2.025, 9.582, 19.248], [3.722, 7.41, 23.384], [3.724, 4.605, 23.33], [1.974, 4.348, 19.201], [0.222, 1.796, 18.075], [0.22, 9.851, 23.329], [3.723, 5.978, 21.858], [7.29, 6.706, 17.817], [7.307, 5.786, 19.692], [7.228, 2.163, 23.399], [3.725, 0.731, 21.87], [0.226, 4.606, 23.326], [3.674, 6.997, 17.951], [5.478, 9.818, 21.38], [1.975, 7.098, 21.56], [5.479, 3.314, 22.965], [1.977, 1.846, 21.576], [5.151, 0.309, 17.49], [5.474, 7.092, 21.568], [0.24, 0.517, 19.76], [1.972, 9.821, 21.374], [8.977, 4.57, 21.375], [1.977, 3.317, 22.96], [5.478, 1.842, 21.583], [3.501, 1.641, 17.703], [-0.149, 2.12, 15.727], [8.975, 1.846, 21.578], [7.226, 0.729, 21.871], [0.177, 5.715, 19.636], [0.319, 8.486, 19.471], [5.979, 8.241, 18.056], [1.973, 8.562, 22.954], [3.799, 8.479, 19.417], [5.464, 4.308, 19.343], [0.224, 5.98, 21.853], [7.229, 4.604, 23.333], [8.968, 9.821, 21.378], [8.934, 4.27, 19.282], [0.317, 7.091, 17.946], [0.225, 7.41, 23.38], [7.222, 1.52, 17.78], [7.502, 3.461, 14.905], [0.054, 10.032, 15.888], [1.422, 8.938, 12.477], [4.148, 3.434, 14.006], [5.818, 8.879, 15.876], [3.254, 1.23, 15.492], [10.157, 5.014, 14.75], [2.048, 8.212, 17.735], [9.014, 5.394, 17.438], [5.339, 5.319, 15.559], [0.184, 2.121, 13.449], [9.033, 7.084, 14.817], [1.468, 5.499, 13.752], [4.189, 7.207, 16.021]]}, "run_times": ["melt and quench of 2 cells with the learned potential PET-MAD, 64 runs (159 atoms): 2,047 to 5,089 s each on 4 vCPUs (AMD EPYC, Intel Xeon).", "r²SCAN relaxation, 128 runs (159 atoms): 94 to 1,174 s each on 16 vCPUs (AMD EPYC, Intel Xeon).", "HSE06 single point, 4 runs (159 atoms): 416 to 817 s each on 16 vCPUs (AMD EPYC, Intel Xeon)."]}